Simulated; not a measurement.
{"subject": "Si₃Ge with Bi on 1.56% of the Ge sites (1.9×10²⁰ cm⁻³)", "series": ["Dopants on 1.56% of the Ge sites of Si₃Ge (1.9×10²⁰ cm⁻³)", "Bi on Ge in Si₃Ge"], "host": {"name": "Si₃Ge", "space_group": "P-4m2", "conventional_vectors_ang": {"a": [0.0, -3.886, 0.0], "b": [3.886, 0.0, 0.0], "c": [0.0, 0.0, 5.493]}, "about": "Its lattice was relaxed beforehand in our DFT code, with r²SCAN. It's an ordered model of an alloy whose real crystals are usually disordered.", "conduction_edge_at": "M", "valence_edge_at": "Γ"}, "cell": {"about": "One neutral dopant in a periodic cell with the undoped lattice, so the dopants form an ordered array, all of them substitutional, with no pairs, clusters or compensating defects. It doesn't show whether so much can be dissolved, or how much of it would be active in a real sample. In particular, one neutral dopant can't form a negative DX centre by taking another's electron.", "formula": "Ge63Si192Bi", "nearest_dopants_apart_ang": 19.0, "vectors_ang": [[0.0, 15.542, 10.985], [15.542, 0.0, -10.985], [0.0, 15.542, -10.985]]}, "structure": {"method": "r²SCAN in VASP 6.6.1 (our patched build), on a k-mesh of 3×3×3, through Γ, with our own optimiser. PBEsol first relaxed 6 starts with no symmetry in a cell of 64 atoms: the dopant on its site, with its neighbours moved out or in, with a bond broken in either of two ways, and shaken. r²SCAN then relaxed the lowest few there, each with the symmetry that it nearly had, and the best once more with no symmetry and a bond stretched. The lowest, and up to three others that might be lower at this concentration, were then relaxed in this cell. A form with less symmetry is taken only if it's lower by about 0.03 eV. In r²SCAN, a dopant whose valence differs from the replaced atom's began with a moment, and unless one is given lost it, or was lower without it. A hybrid's own relaxation, which wasn't run, might trap a carrier that this leaves free.", "site": "Ge site, beside 4 Si", "point_group": "-42m", "keeps_the_site's_symmetry": true, "dopant's_move_ang": 0.0, "bonds_ang": ["Si 2.634", "Si 2.634", "Si 2.634", "Si 2.634"], "the_replaced_atom's_bonds_ang": ["Si 2.396", "Si 2.396", "Si 2.396", "Si 2.396"], "atoms_near_the_dopant_ang": ["Bi 0.000 0.000 0.000", "Si 0.000 2.135 1.542", "Si -2.136 0.000 -1.541", "Si 2.136 0.000 -1.542", "Si 0.000 -2.136 1.541", "Si 1.980 1.962 2.788", "Si -1.962 -1.980 -2.788", "Si 1.962 -1.980 -2.788", "Si -1.962 1.980 -2.788", "Si 1.962 1.980 -2.788", "Si -1.980 -1.962 2.788", "Si 1.980 -1.962 2.788", "Si -1.980 1.962 2.788", "Ge 0.000 3.943 -0.015", "Ge 3.943 0.000 0.015", "Ge 0.000 -3.943 -0.015", "Ge -3.943 0.000 0.015"]}, "lattice_strain": {"no_result": "It's left out, as this cell's k-mesh is too coarse. "}, "bands": {"method": "Each method is a self-consistent run in VASP 6.6.1 (our patched build) on the structure above, with a Gaussian smearing of 0.08 eV and no spin–orbit coupling. Our own script unfolds its orbitals by projecting them on the host's Bloch states. A doped cell's band edge is where most of the weight of the host's edge state has gone, so the dopant's own states may lie in the gap beyond it. Where the dopant splits degenerate states, an edge or valley is the mean of those that fold onto one k-point of the cell. Changes are from the same cell with no dopant, and an edge's own shift is against the mean potential at the cores of the host's atoms beyond the dopant's neighbours. A share on an atom is that of the weight within all the atoms' spheres. Carriers count as free where over half of their orbital (or 35%, if that gives a whole number of them) lies on the host's few states nearest the edge, or nearly all on its nearest dozen, and the edge itself holds some. Two filled orbitals that share one such state evenly count as one. The plane waves reach 330 eV, with the PAW files Bi_d_GW, Ge_GW and Si_GW. The undoped host's Fermi surface for that many carriers comes from fine k-meshes of its primitive cell, in the same method, at 0 K, and gives the rigid bands' values. The unfolded band's shift and slope at 4 pairs of k-points then give the values with the dopant, and those with the same carriers in a uniform background in its place. Those points lie away from the array's Bragg planes, on HSE06's surface for the nearest of 0.5, 1, 2 or 3 carriers in the cell. An ordered array also slows an orbital just by mixing in the host's states that it folds nearby, as a random alloy wouldn't. So the slope is divided by that which the same mixture of up to 14 of the nearest would have in the rigid bands. The Fermi level and the edges keep the array's repulsion between those states, except among nearly level ones, whose mean is taken. The optical mass is ne²/ε₀ωp², with ωp unscreened, so a measured plasma edge lies lower by about √ε∞. It has no enhancement by phonons. None of these functionals has the carriers' dynamical screening, which narrows a real doped crystal's gap, and only the hybrid has part of their exchange. The array folds host states near the conduction edge onto each other, and the dopant's self-consistent potential mixes them. The scattering potential is the root-mean-square matrix element between those that first become nearly level, about 0.20 eV from the edge and 0.40 Å⁻¹ apart, times the cell's volume. Where a second band is nearly level at the same wavevector, the mean includes the element with it too, which may be zero by symmetry. In the Born approximation the rate of scattering between them goes as its square. It isn't a mobility, and says nothing of scattering between other states. It's left out where the dopant mixes them strongly with further levels.", "known_error": "The masses missed our check against measured plasma energies: for 10 pairs of host and dopant, HSE06's median error was 32%, and the meta-GGAs' 19 to 34%. In HSE06, Mo in In₂O₃ got no mass, and counts as a miss. P in Ge was within 1%, Sn in In₂O₃ about 10% too light, C in GaAs 45% too heavy, and Nb in SrTiO₃ 65% too light. Two labs' masses for Al in ZnO themselves differ by a factor of 1.8. The rise of the absorption edge, or of the Fermi level over the valence edge, missed our check: for 10 donors in oxides and GaN, HSE06's was always above the measured one, by a median of 0.24 eV, or 82%, and the meta-GGAs' by 0.23 to 0.29 eV. It had the right order in 39 of the 41 pairs of one lab's samples that differ by over 0.05 eV. The gap's narrowing by carriers missed our check: for Si in β-Ga₂O₃ and Zn in GaAs, HSE06 gave only about 12% of that inferred from measurements, and the meta-GGAs about 5%. In our tests on F in ZnO and Al in Si, a cutoff of 620 eV with finer grids moved the meta-GGAs' change of gap, Fermi level and mass by at most 1%. For Al in 54 atoms of Si, a finer k-mesh moved HSE06's by 3%, 1% and under 1%. The array's shape matters. For 147 dopants in two shapes of cell, scaled to one concentration, r²SCAN's change of gap differed by a median of 0.012 eV (28% of it), and for one in ten by over 0.04 eV, or more than its own size. Between two shapes of cell, for 120 donors and acceptors in r²SCAN, the dopant's effect on the Fermi level differed by a median of 0.006 eV (2% of its depth), and for one in ten by over 0.04 eV (9%). Its effect on the mass differed by under 4% of the mass for nine in ten. ", "r²SCAN, a meta-GGA": {"k_mesh": "3×3×3, through Γ", "spin": "It was run without spin.", "outcome": "Each dopant gives 1 free electron to the host's conduction band, or 1.9×10²⁰ cm⁻³.", "undoped_gap_eV": 0.553, "gap_change_eV": -0.059, "conduction_edge": {"shift_eV": -0.067, "weight_kept_percent": 94, "on_the_dopant_percent": 3.6}, "valence_edge": {"shift_eV": -0.007, "weight_kept_percent": 100, "on_the_dopant_percent": 0.5}, "next_valleys": [{"band": "conduction", "at": "0.33 of the way from Γ to Z", "from_the_edge_when_undoped_eV": 0.189, "change_eV": 0.032}], "free_electrons": {"with_the_dopant": {"fermi_level_above_the_conduction_edge_eV": 0.236, "fermi_level_above_the_valence_edge_eV": 0.73, "optical_mass_in_electron_masses": 0.452, "unscreened_plasma_energy_eV": 0.758}, "undoped_in_a_uniform_background": {"gap_change_eV": 0.001, "fermi_level_above_the_conduction_edge_eV": 0.225, "optical_mass_in_electron_masses": 0.449, "unscreened_plasma_energy_eV": 0.76}, "undoped_with_rigid_bands": {"fermi_level_above_the_conduction_edge_eV": 0.226, "optical_mass_in_electron_masses": 0.449, "optical_mass_by_axis": {"across c": 0.579, "along c": 0.31}, "unscreened_plasma_energy_eV": 0.76, "states_at_the_fermi_level_per_eV_cm3": 2.1e+21}, "rigid_bands'_change_with_spin_orbit_coupling": {"fermi_level's_depth_eV": 0.0, "optical_mass_percent": 0}}, "band_at_the_fermi_surface": {"slope_over_the_undoped_band's": 0.99, "at_each_pair_of_k_points": [0.97, 1.03, 0.99, 0.98], "with_only_the_seven_nearest_put_down_to_the_array": 0.98, "with_the_array's_own_slowing": 0.87, "weight_kept_percent": 86, "on_the_dopant_percent": 4.3, "mostly_in_its_shell": "s", "on_the_replaced_atom_when_undoped_percent": 0.6}, "scattering_potential_for_electrons_eV_ang3": 88.0}, "TASK, a meta-GGA made for band gaps": {"k_mesh": "3×3×3, through Γ", "spin": "It was run without spin.", "outcome": "Each dopant gives 1 free electron to the host's conduction band, or 1.9×10²⁰ cm⁻³.", "undoped_gap_eV": 0.757, "gap_change_eV": -0.081, "conduction_edge": {"shift_eV": -0.088, "weight_kept_percent": 94, "on_the_dopant_percent": 4.0}, "valence_edge": {"shift_eV": -0.008, "weight_kept_percent": 100, "on_the_dopant_percent": 0.6}, "next_valleys": [{"band": "conduction", "at": "0.33 of the way from Γ to Z", "from_the_edge_when_undoped_eV": 0.254, "change_eV": 0.029}], "free_electrons": {"with_the_dopant": {"fermi_level_above_the_conduction_edge_eV": 0.268, "fermi_level_above_the_valence_edge_eV": 0.944, "optical_mass_in_electron_masses": 0.447, "unscreened_plasma_energy_eV": 0.762}, "undoped_in_a_uniform_background": {"gap_change_eV": -0.008, "fermi_level_above_the_conduction_edge_eV": 0.269, "optical_mass_in_electron_masses": 0.444, "unscreened_plasma_energy_eV": 0.765}, "undoped_with_rigid_bands": {"fermi_level_above_the_conduction_edge_eV": 0.267, "optical_mass_in_electron_masses": 0.446, "optical_mass_by_axis": {"across c": 0.611, "along c": 0.289}, "unscreened_plasma_energy_eV": 0.763, "states_at_the_fermi_level_per_eV_cm3": 1.8e+21}}, "band_at_the_fermi_surface": {"slope_over_the_undoped_band's": 1.0, "at_each_pair_of_k_points": [0.97, 1.04, 0.99, 0.98], "with_only_the_seven_nearest_put_down_to_the_array": 0.96, "with_the_array's_own_slowing": 0.78, "weight_kept_percent": 72, "on_the_dopant_percent": 6.2, "mostly_in_its_shell": "s", "on_the_replaced_atom_when_undoped_percent": 0.6}, "scattering_potential_for_electrons_eV_ang3": 120.0}, "LAK, a meta-GGA made for gaps and bonding": {"k_mesh": "3×3×3, through Γ", "spin": "It was run without spin.", "outcome": "Each dopant gives 1 free electron to the host's conduction band, or 1.9×10²⁰ cm⁻³.", "undoped_gap_eV": 0.929, "gap_change_eV": -0.072, "conduction_edge": {"shift_eV": -0.079, "weight_kept_percent": 92, "on_the_dopant_percent": 4.8}, "valence_edge": {"shift_eV": -0.006, "weight_kept_percent": 100, "on_the_dopant_percent": 0.5}, "next_valleys": [{"band": "conduction", "at": "0.33 of the way from Γ to Z", "from_the_edge_when_undoped_eV": 0.156, "change_eV": 0.034}], "free_electrons": {"with_the_dopant": {"fermi_level_above_the_conduction_edge_eV": 0.209, "fermi_level_above_the_valence_edge_eV": 1.065, "optical_mass_in_electron_masses": 0.453, "unscreened_plasma_energy_eV": 0.757}, "undoped_in_a_uniform_background": {"gap_change_eV": 0.002, "fermi_level_above_the_conduction_edge_eV": 0.2, "optical_mass_in_electron_masses": 0.442, "unscreened_plasma_energy_eV": 0.766}, "undoped_with_rigid_bands": {"fermi_level_above_the_conduction_edge_eV": 0.202, "optical_mass_in_electron_masses": 0.442, "optical_mass_by_axis": {"across c": 0.555, "along c": 0.314}, "unscreened_plasma_energy_eV": 0.767, "states_at_the_fermi_level_per_eV_cm3": 2.4e+21}}, "band_at_the_fermi_surface": {"slope_over_the_undoped_band's": 0.98, "at_each_pair_of_k_points": [0.94, 1.03, 0.97, 0.95], "with_only_the_seven_nearest_put_down_to_the_array": 0.94, "with_the_array's_own_slowing": 0.79, "weight_kept_percent": 77, "on_the_dopant_percent": 6.3, "mostly_in_its_shell": "s", "on_the_replaced_atom_when_undoped_percent": 0.6}, "scattering_potential_for_electrons_eV_ang3": 100.0}, "no_result": {"HSE06": "It wasn't run in this cell."}, "agreement": "The methods agree on the number of free carriers. At the undoped lattice the gap narrows in r²SCAN, TASK and LAK. Against the rigid bands', the optical mass changes by no more than 8% in r²SCAN, TASK and LAK."}, "run_times": ["PBEsol relaxation of a doped cell in VASP, 6 runs (64 atoms): 158 to 469 s each on 8 vCPUs (AMD EPYC, Intel Xeon).", "r²SCAN relaxation of a doped cell in VASP (64 atoms): 776 s on 16 vCPUs (AMD EPYC).", "r²SCAN relaxation of a doped cell in VASP, 2 runs (64 to 256 atoms): 997 to 3,323 s each on 32 vCPUs (Intel Xeon).", "r²SCAN bands of the doped cell in VASP (256 atoms): 7,647 s on 32 vCPUs (AMD EPYC).", "r²SCAN bands of the undoped cell in VASP (256 atoms): 5,039 s on 32 vCPUs (AMD EPYC).", "r²SCAN bands of the undoped cell with carriers in a uniform background in VASP (256 atoms): 7,293 s on 32 vCPUs (AMD EPYC).", "TASK bands of the doped cell in VASP (256 atoms): 5,057 s on 32 vCPUs (Intel Xeon).", "TASK bands of the undoped cell in VASP (256 atoms): 4,711 s on 32 vCPUs (AMD EPYC).", "TASK bands of the undoped cell with carriers in a uniform background in VASP (256 atoms): 4,710 s on 32 vCPUs (AMD EPYC).", "LAK bands of the doped cell in VASP (256 atoms): 5,667 s on 32 vCPUs (AMD EPYC).", "LAK bands of the undoped cell in VASP (256 atoms): 6,375 s on 32 vCPUs (AMD EPYC).", "LAK bands of the undoped cell with carriers in a uniform background in VASP (256 atoms): 5,990 s on 32 vCPUs (AMD EPYC).", "r²SCAN stress of the doped cell in VASP (256 atoms): 8,593 s on 32 vCPUs (AMD EPYC).", "r²SCAN stress of the undoped cell in VASP (256 atoms): 7,650 s on 32 vCPUs (AMD EPYC)."]}